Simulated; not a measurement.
{"formula": "Pb2O3", "space_group": "P2_1/c", "property": "the band gap in LAK, TASK, mTASK or HLE17, semilocal stand-ins for a hybrid", "method": {"name": "a meta-GGA made for gaps, starting from the crystal as relaxed in r²SCAN", "program": "VASP 6.6.1", "settings": {"functional": "LAK"}, "run_in": "LAK", "in_general": "Each meta-GGA is self-consistent on the ground state's structure and magnetic order, without spin–orbit coupling. Against measured gaps, our mean signed errors for s–p semiconductors and for insulators over 4.5 eV were: TASK +0.1 and −0.5 eV, mTASK +0.4 and +0.5, LAK −0.2 and −2.4, HLE17 −0.3 and −1.7, and r²SCAN −0.6 and −2.5. All were low for oxides with empty d shells, and TASK averaged −0.7 in oxides and fluorides. VASP gives the levels, and our own scripts find the band edges. Any check in GPAW calls Libxc through a wrapper of our own for LAK and HLE17, and makes some of its PAW files afresh."}, "structure": {"cell": {"a": 7.601, "b": 5.673, "c": 7.879, "beta": 113.02}, "sites": [["Pb", "4e", 0.0871, 0.2457, 0.1165], ["Pb", "4e", 0.3876, 0.7423, 0.8499], ["O", "4e", 0.0629, 0.0697, 0.3584], ["O", "4e", 0.1907, 0.5899, 0.551], ["O", "4e", 0.3677, 0.1272, 0.7621]], "relaxed_in": "r²SCAN", "starting_structure": "a calculated one from the Materials Project"}, "values": {"band_gap_in_LAK_in_eV": 1.53, "excess_of_the_least_direct_gap_over_the_band_gap_in_LAK_in_eV": 0.13}, "notes_on_the_results": {"notes": ["Band gap in LAK, by VASP, on the structure that r²SCAN gave: 1.53 eV, indirect, from a point near k = (0, 0.22, 0) to the zone-boundary point k = (0.5, 0, 0). The least direct gap is 1.65 eV, at the zone-boundary point k = (0.5, 0, 0). Here k is in the reciprocal axes of the conventional cell.", "Band gap in r²SCAN itself, by our DFT code in the ground state: 1.41 eV, indirect, from a point near k = (0.06, 0.19, −0.06) to the zone-boundary point k = (0.5, 0, 0)."]}, "run_times": {"this_calculation": ["VASP, LAK ground state and band-edge search (20 atoms, 36 k-points): 11 min on 16 vCPUs (Intel Xeon)."]}}